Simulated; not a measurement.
{"formula": "Ba4Ta2O9", "space_group": "P6_3/m", "property": "lattice thermal conductivity", "of": {"temperature_K": 300}, "method": {"name": "the phonons' Boltzmann equation with three-phonon, four-phonon and isotope scattering, and wave-like tunnelling between branches, on forces from r²SCAN", "program": "The DFT code, phono3py 4.13 and FourPhonon 1.3, with our own scripts for the force constants", "known_error": "In our tests near 300 K, some in PBEsol, crystals that were too anharmonic for this method or had imaginary modes came out at 0.3 to 4 times the measured value."}, "notes": ["The crystal is taken as perfectly ordered, and any mixing of its elements on one kind of site, as in a solid solution, would usually lower the conductivity, and greatly if their masses differ widely.", "An element's sites are numbered in the order in which the structure lists them.", "Wavevectors q are in the reciprocal axes of the conventional cell.", "The values leave out spin–orbit coupling.", "The remaining notes are on the crystal's structure and ground state.", "In a wide-gap oxide of Ti, V, Nb, Ta, Mo or W, the gap in r²SCAN is typically 0 to 15% below the measured edge of absorption, by our tests."], "caution": "Some of these results are doubtful; see the notes after them.", "structure": {"cell": {"a": 6.095, "c": 16.528}, "sites": [["Ba", "2a", 0, 0, 0.25], ["Ba", "2b", 0, 0, 0], ["Ba", "4f", "1/3", "2/3", 0.1336], ["Ta", "4f", "1/3", "2/3", 0.6596], ["O", "6h", 0.4738, 0.046, 0.25], ["O", "12i", 0.1089, 0.3562, 0.6084]], "relaxed_in": "r²SCAN", "starting_structure": "a calculated one from the Materials Project"}, "values": {"conductivity_W_per_m_K": null}, "ground_state": {"method": "r²SCAN", "program": "dft", "energy_above_hull_meV_per_atom": 0, "magnetic_order": "none"}, "notes_on_the_results": {"notes": ["The conductivity isn't settled, since at 300 K the calculated widths of its phonons are on average 8.1% of their frequencies, and we trust this perturbation theory only up to 8%. The fitted force constants give no imaginary phonon.", "The solution itself came to 0.97 W/(m K), as a mean over directions. That and the figures below may be far off, and count as no values. In our tests, crystals that were too anharmonic mostly came out at 0.4 to 0.9 times their measured conductivities, but CuI at 4 times. The force constants were fitted to the forces in 48 randomly displaced supercells, with Born charges found by perturbation theory with r²SCAN.", "By direction, the solution came to 1.05 W/(m K) in the plane of a and b, and 0.81 along c.", "The heat capacity is 1.93 MJ/(m³ K). In displacements as large as classical thermal motion's, the cubic forces are 16% of the harmonic ones. The strongest bonds set that figure, which says little of a loosely held atom. Over all the modes, most of which carry little heat, the phonons' widths are on average 8.1% of their frequencies. Four-phonon collisions make 12% of the scattering of those that carry the heat.", "Half of the heat is carried by phonons below 33 cm⁻¹, and nine tenths below 401, in a spectrum that reaches 802. Half is carried by free paths of over 7.9 nm, in modes that hold 0.64% of the heat capacity. Half is carried by phonons that are faster than 2.0 km/s, and half by those that live longer than 4.2 ps. These medians follow whichever modes still carry the heat, so more scattering can raise them.", "By frequency, in steps of 100 cm⁻¹ from zero, the shares of the heat are 79, 6, 1, 3, 5 and 2%, with 4% above 600. By branch, counted from the lowest at each wavevector, the first 6 carry 21, 25, 12, 6, 5 and 1%, and the other 84 together 29%.", "These are the 8 modes with the largest shares of the heat on this mesh of 147 wavevectors, each with its number of equivalent wavevectors, its frequency, speed and lifetime, and their joint share: branch 2 at q = (1/7, 0, 0), ×6, 21 cm⁻¹, 2.3 km/s, 18 ps, 9.9%; branch 1 at q = (1/7, 0, 0), ×6, 21 cm⁻¹, 2.3 km/s, 14 ps, 8.1%; branch 2 at q = (1/7, 0, 1/3), ×12, 25 cm⁻¹, 2.0 km/s, 10 ps, 6.7%; branch 3 at q = (0, 0, 1/3), ×2, 25 cm⁻¹, 3.4 km/s, 18 ps, 5.7%; branch 1 at q = (1/7, 0, 1/3), ×12, 22 cm⁻¹, 1.6 km/s, 11 ps, 4.8%; branch 1 at q = (0, 0, 1/3), ×2, 15 cm⁻¹, 2.2 km/s, 34 ps, 4.8%; branch 2 at q = (0, 0, 1/3), ×2, 15 cm⁻¹, 2.2 km/s, 34 ps, 4.8%; branch 5 at q = (1/7, 0, 1/3), ×12, 46 cm⁻¹, 2.6 km/s, 1.8 ps, 2.2%. The modes nearest Γ also stand for the longer waves that the mesh misses, so their shares, and those of the lowest frequencies, depend on the mesh.", "It would be 9% higher without four-phonon scattering, 1% higher with one isotope of each element, and the same by relaxation times, which treat every collision as resisting the flow. Tunnelling between modes gives 39% of it, or 0.37 W/(m K), which is left out of the shares of the heat above. Our own correction for the longest sound waves, which phono3py's mesh samples poorly, gives 12% of the conductivity. In grains of 100 nm, whose walls scatter every phonon, it is 0.86 W/(m K), or 89% as much. That includes 0.37 W/(m K) of tunnelling, which was calculated again with the walls' scattering added to the modes' widths. Of the heat in those grains, tunnelling aside, half is carried below 38 cm⁻¹ and nine tenths below 430, and the lowest three branches carry 50%. With tunnelling, the conductivity within such a grain is 0.96 W/(m K) along a, 0.96 along b and 0.66 along c. Tunnelling isn't calculated again for the mean values without four-phonon scattering and with one isotope of each element, but is held at 0.37 W/(m K).", "By the fitted force constants, the lowest optical mode at Γ is 38 cm⁻¹, moving the atoms mostly perpendicular to c, with 47% of its kinetic energy on Ba (28% on Ba3 and 19% on Ba1), 36% on Ta and 17% on O (13% on O2); and the lowest mode of the waves that double the cell, at M, is 7 cm⁻¹, with 38% of its kinetic energy on Ba (31% on Ba3), 38% on Ta and 23% on O (19% on O2). Under 40 cm⁻¹ the fit can be off by tens of cm⁻¹, and can hide a weak instability. A mode can be low because its atoms are heavy, so these shares needn't show which atom is held most loosely.", "At 300 K its phonons are strongly damped. Heat then also shifts their frequencies, which is left out, and can change the value by a third or more.", "In its harmonic spectrum, by frozen waves, a mode at Γ or on the zone's boundary is too soft, beside the calculation's noise, to be sure of its frequency or that it's real.", "The remaining notes are on the crystal's structure and ground state.", "The crystal's relaxation began in space group P2_1/c with 60 atoms in the primitive cell, and ended within 0.03 Å of the higher symmetry of space group P6_3/m."]}, "run_times": {"this_property": ["Drawing of randomly displaced supercells: 3 s on 4 vCPUs (AMD EPYC).", "r²SCAN single point, 52 runs: from 10 s (120 atoms, 2 k-points) to 35 s (150 atoms, 3 k-points) on 16 vCPUs, summing to 16 min.", "r²SCAN DFPT permittivity and Born charges with their ground state (30 atoms, 32 k-points, further k-points of its own for the field's response): 20 s on 16 vCPUs (AMD EPYC).", "phono3py and FourPhonon, phonon Boltzmann transport with three-phonon scattering and randomly sampled four-phonon processes, after a fit of force constants to given forces (30 atoms, 147 three-phonon q-points): 4.5 min on 16 vCPUs (AMD EPYC).", "Together these used 5.6 vCPU-hours."]}}